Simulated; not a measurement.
{"property": "binding of a point defect to a dislocation", "host": "Ge", "host_structure": "diamond-cubic", "dislocation": "90° Shockley partial", "burgers_vector": "1/6⟨112⟩, 2.32 Å long", "line": "⟨110⟩", "glide_plane": "{111}", "form": "glide set, with the double-period reconstruction", "defect": "interstitial Ge", "series": ["Interstitials at the 90° Shockley partial (double period) in Ge, by defect", "Interstitial Ge at the dislocations of Ge, by dislocation", "Interstitial Ge at the 90° Shockley partial (double period) in diamond-cubic elements, by host"], "definition": "The defect's energy in the perfect crystal less that at its best place found at the core, each over the same cell without it, so that a positive value means attraction. The defect is defined by the atoms added and removed, and may take any shape. The main value has the Fermi level at the middle of each method's own gap, and on each side the charge that HSE06 makes stable there, among those found. The cores' own bands keep their filling.", "cell": "A periodic cell of 576 atoms, 16.1 Å long along the line, has two straight dislocations of opposite sign, joined by a ribbon of intrinsic stacking fault. Each lies 20 Å from the nearest other, and the cell was strained to cancel its mean stress, except along the line. One dislocation takes the defect.", "method": "Plane-wave PAW DFT in our DFT code, at 0 K, with no vibrations or spin–orbit coupling. Every run has a cutoff of 330 eV (the middle of its fade, and below the program's default for many elements), with our DFT code's larger frozen core for Ge, and Gaussian smearing of 0.01 eV. r²SCAN relaxed the structures, at its own lattice. The values in HSE06 and a dielectric-dependent r²SCAN hybrid (5.6% exact exchange, which is 1/ε∞ in r²SCAN) are single points on those. Each supercell's energy follows our DFT code's search for lower electronic states, magnetic ones included. The reference is a perfect supercell of 576 atoms with the same length along the line. Forces are under 0.02 eV/Å, at the k-point (¼, ¼, ¼). Charged cells have Kumagai and Oba's correction, with r²SCAN's static permittivity (a mean of 17.7), and the two cells are aligned by the potential at the atoms farthest from the cores. A charge counts only where our own test finds its carriers bound to the defect, and not spread through the cell or along a core. A carrier that only a hybrid's own relaxation would trap is missed.", "search": "At the core the learned potential PET-MAD made 96 relaxations, from unlike hollows and other places and from random leaps. At each charge of the main search another learned potential relaxed 76 starts. DFT relaxed 16 structures: the lowest of those, and at other charges its own lowest. The perfect crystal was searched likewise, with 5 in DFT.", "known_errors": "This kind of calculation missed its small check against measurements. In Si, r²SCAN binds neutral O 44% and neutral B 90% more strongly than measured, and neutral Au 53% more weakly, though measurements average over sites. A weaker check of sites, mostly against images of nitride alloys, passed with 9 of 10: in eight cases in GaN, AlN and diamond (four from one experiment) r²SCAN puts the solute on the observed side of the core, as its size alone would, and in GaN it picks the dislocation that gathers more Al, but not the one that gathers more Mg. Binding energies in other hosts, and the charge levels, are unchecked. In 15 repeats, a cell with 1.8 times the atoms changed r²SCAN's binding by 0.025 eV (3%) on average, and by up to 0.08 eV (20%) for a charged dopant in GaAs. In 5, a longer line changed it by 0.016 eV (1%) on average. In 29 random cases, two searches from different seeds, one twice as wide and neither with exchanges of atoms, gave main values within 0.05 eV in 25. For a vacancy and an interstitial in SiC they differed by 0.6 and 0.7 eV (19 and 66%). In 6 cases the energy at some charge differed by over 0.1 eV, so the other charges and the levels are less sure. On 67 bindings in 14 semiconductors, r²SCAN in VASP differed by 0.024 eV (2%) on average, and at most by 0.18 eV (43%), for Cu in InP. That leaves out five in which VASP ended in another spin state, and those in which it gave no value. In 58 tests of r²SCAN, PBEsol and RPBE on small cells, these settings gave forces within 0.5% of those at 600 eV with the default cores.", "doubts": ["Some of these results are doubtful; see the notes after them."], "charge": {"at_the_core": 0, "in_the_perfect_crystal": 0}, "binding_energy_eV": {"r²SCAN": 2.18, "HSE06": 2.06, "dielectric-dependent r²SCAN hybrid": 2.23}, "agreement": "All find attraction. They span 0.17 eV, or 8% of their mean size.", "by_charge": {"+2": {"r²SCAN at the core": "a central Ge with 9 Ge at 2.64–3.29 Å, 0.0 μB, but not stable while the clean core is neutral, so the core itself may hold these carriers", "r²SCAN in the perfect crystal": "a central Ge with 10 Ge at 2.60–2.93 Å, 0.0 μB"}, "+1": {"r²SCAN at the core": "leaves holes in a band", "r²SCAN in the perfect crystal": "not calculated"}, "0": {"r²SCAN at the core": "3 Ge at 0.98–1.90 Å from the defect's middle, 0.0 μB", "r²SCAN in the perfect crystal": "4 Ge at 1.25–2.30 Å from the defect's middle, 0.0 μB", "binding_eV": {"r²SCAN": 2.18, "HSE06": 2.06}}, "−1": {"r²SCAN at the core": "3 Ge at 1.08–2.30 Å from the defect's middle, 1.0 μB", "r²SCAN in the perfect crystal": "not calculated"}, "−2": {"r²SCAN at the core": "2 Ge at 1.04–1.49 Å from the defect's middle, 0.0 μB", "r²SCAN in the perfect crystal": "not calculated"}}, "charge_levels": {"about": "Transitions between the charges that count, in eV above the perfect crystal's valence edge, so with no shallow, hydrogen-like ones. HSE06 has only the charges that r²SCAN makes stable in or near its gap, at the core or in the crystal. The core's are given only within the window in which the clean core stays neutral, as judged by the clean array's bands and by opening a bond to trap two carriers.", "r²SCAN": {"crystal's_gap": 0.34, "in_the_perfect_crystal": {"+2/0": 0.17}, "window": [0.02, 0.24], "at_the_core": {"0/−1": 0.21}, "binding_eV_with_the_Fermi_level_at_the_window's_ends": [1.89, 2.21]}, "HSE06": {"crystal's_gap": 0.77, "in_the_perfect_crystal": {"+2/0": 0.34}, "window": [0.04, 0.61], "at_the_core": {"0/−1": 0.44, "−1/−2": 0.55}, "binding_eV_with_the_Fermi_level_at_the_window's_ends": [1.47, 2.28]}}, "by_place": {"about": "r²SCAN's binding at each unlike place that it relaxed, with the charge 0 there and in the perfect crystal.", "columns": ["x from the core's middle (Å)", "y", "the clean site's volume (% over the crystal's)", "nearest atoms", "binding (eV)"], "rows": [[0.1, -0.2, 1.4, "3 Ge at 0.98–1.90 Å from the defect's middle", 2.18], [0.7, -0.6, 1.6, "a central Ge with 3 Ge at 2.37–2.50 Å", 1.72], [2.2, 0.7, 3.4, "a central Ge with 3 Ge at 2.41–2.84 Å", 1.68]]}, "structures_in_r²SCAN": {"about": "Of the main states. Atoms are given in Å from the middle of the defect, with z along the line, and at the core y normal to {111}. The crystal's nearest neighbours are 2.46 Å apart. An interstitial's clean site is the six nearest atoms of the clean cell.", "clean_core": {"period_ang": 8.03, "in_8.03_ang_of_line": {"rings_of_3_4_5_or_7_atoms": {"5": 4, "7": 8}, "atoms_without_their_four_usual_neighbours": {}}, "shortest_and_longest_bonds_ang": {"Ge–Ge": [2.4, 2.58]}, "least_and_greatest_bond_angle_deg": [94, 134]}, "at_the_core": {"ang_from_the_core's_middle": 0.2, "side": "level with its middle", "clean_site's_Voronoi_volume_percent_over_the_crystal's": 1.4, "electron's_potential_energy_at_the_clean_site_over_the_far_atoms'_eV": 0.04, "nearest_atoms": "3 Ge at 0.98–1.90 Å from the defect's middle", "host_atoms_that_moved_over_0.3_bonds": 3, "moment_added_to_the_cell_muB": 0.0, "atoms": ["Ge 0.80 0.53 0.20", "Ge -0.52 -0.34 -1.65", "Ge -0.74 -0.55 1.66", "Ge 0.20 2.92 0.47", "Ge -2.96 -0.57 0.53", "Ge 3.08 -0.31 0.42", "Ge -0.03 -2.77 -1.55", "Ge 0.80 0.53 -3.47", "Ge -0.10 -2.87 2.41", "Ge 1.08 -3.68 0.43", "Ge -0.96 -0.14 3.96", "Ge -1.12 3.66 -1.53", "Ge -3.82 0.40 -1.61", "Ge 3.32 -2.78 0.45"]}, "in_the_perfect_crystal": {"nearest_atoms": "4 Ge at 1.25–2.30 Å from the defect's middle", "host_atoms_that_moved_over_0.3_bonds": 1, "moment_added_to_the_cell_muB": 0.0, "relaxation_volume_from_the_cell's_pressure_ang3": 23.7, "atoms": ["Ge -0.72 -1.02 0.00", "Ge 0.76 1.08 0.00", "Ge 0.64 -0.40 -2.17", "Ge 0.64 -0.40 2.17", "Ge -3.07 -0.37 0.00", "Ge -0.62 3.09 0.00", "Ge 0.53 -2.87 -2.03", "Ge 0.53 -2.87 2.03", "Ge 2.93 0.53 -2.03", "Ge 2.93 0.53 2.03", "Ge 1.71 -3.63 0.00", "Ge 4.04 -0.34 0.00", "Ge -0.65 0.51 4.05", "Ge -0.65 0.52 -4.05", "Ge -3.09 -2.86 0.00", "Ge 1.71 3.93 0.00"]}}, "notes_on_the_results": {"doubts": ["Our DFT code warned of gap_may_close in HSE06 and the dielectric-dependent r²SCAN hybrid."]}, "run_times": ["r²SCAN relaxation of the host alone in the dipole's cell, with a search for lower electronic states, in our DFT code (576 atoms): 376 s on 32 vCPUs (AMD EPYC).", "a search of a defect's sites and shapes, with the learned potential PET-MAD, 2 runs (576 atoms): 459 to 590 s each on 16 vCPUs (AMD EPYC).", "r²SCAN relaxation of the defect in the dipole's cell, with a search for lower electronic states, in our DFT code, 16 runs (577 atoms): 533 to 2,029 s each on 32 vCPUs (AMD EPYC).", "relaxations with a learned potential, and not DFT, 8 runs (577 atoms): 4 to 25 s each on one shared H100.", "HSE06 single point of the defect in the dipole's cell, with a search for lower electronic states, in our DFT code, 3 runs (577 atoms): 46 to 58 s each on one H200.", "HSE06 single point of the host alone in the dipole's cell, with a search for lower electronic states, in our DFT code (576 atoms): 48 s on one H200.", "HSE06 single point of the defect in the dipole's cell, with a search for lower electronic states, in our DFT code (577 atoms): 56 s on one H100.", "r²SCAN relaxation of carriers that the clean core traps, in the dipole's cell, with a search for lower electronic states, in our DFT code, 2 runs (576 atoms): 417 to 443 s each on 32 vCPUs (AMD EPYC).", "dielectric-dependent r²SCAN hybrid single point of the defect in the dipole's cell, with a search for lower electronic states, in our DFT code (577 atoms): 60 s on one H200.", "dielectric-dependent r²SCAN hybrid single point of the host alone in the dipole's cell, with a search for lower electronic states, in our DFT code (576 atoms): 61 s on one H200.", "r²SCAN relaxation of the host alone in the perfect supercell, with a search for lower electronic states, in our DFT code (576 atoms): 359 s on 32 vCPUs (AMD EPYC).", "r²SCAN relaxation of the defect in the perfect supercell, with a search for lower electronic states, in our DFT code, 5 runs (577 atoms): 499 to 752 s each on 32 vCPUs (AMD EPYC, Intel Xeon).", "HSE06 single point of the defect in the perfect supercell, with a search for lower electronic states, in our DFT code (577 atoms): 49 s on one H200.", "HSE06 single point of the host alone in the perfect supercell, with a search for lower electronic states, in our DFT code (576 atoms): 46 s on one H200.", "HSE06 single point of the defect in the perfect supercell, with a search for lower electronic states, in our DFT code (577 atoms): 48 s on one H100.", "dielectric-dependent r²SCAN hybrid single point of the defect in the perfect supercell, with a search for lower electronic states, in our DFT code (577 atoms): 61 s on one H100.", "dielectric-dependent r²SCAN hybrid single point of the host alone in the perfect supercell, with a search for lower electronic states, in our DFT code (576 atoms): 62 s on one H200."]}